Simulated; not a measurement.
{"formula": "LaTiN2", "space_group": "P4/nmm", "property": "plasma frequency and Fermi velocity", "method": {"name": "r²SCAN", "program": "The DFT code and BoltzTraP2 26.3.1", "known_error": "In our tests on 28 metals, its plasma frequencies missed the measured ones by 13% in the median and were mostly too high, most of all in the magnets Fe and FeSn, at 1.7 and 2.6 times the measured."}, "notes": ["BoltzTraP2 interpolated the bands from 175 irreducible k-points. The sums over the Fermi surface are at 300 K, without spin–orbit coupling. The plasma frequency is Drude's, unscreened. All electrons are taken to have one mean free path λ, which isn't calculated. Correlations that make electrons heavier are left out."], "values": {"plasma_frequency_eV": 3.63, "rms_fermi_velocity_1e5_m_per_s": 4.71, "resistivity_times_mean_free_path_1e-16_ohm_m2": 18.0, "lowest_plasma_frequency_eV": 3.38, "highest_plasma_frequency_eV": 3.76, "resistivity_times_mean_free_path_along_best_axis_1e-16_ohm_m2": 16.9, "resistivity_times_mean_free_path_along_worst_axis_1e-16_ohm_m2": 20.8}, "structure": {"origin_choice": 2, "cell": {"a": 3.839, "c": 7.793}, "sites": [["La", "2c", 0.25, 0.25, 0.3472], ["Ti", "2c", 0.25, 0.25, 0.914], ["N", "2a", 0.75, 0.25, 0], ["N", "2c", 0.25, 0.25, 0.6702]], "relaxed_in": "r²SCAN", "starting_structure": "a calculated one from the Alexandria database"}, "ground_state": {"method": "r²SCAN", "program": "dft", "energy_above_hull_meV_per_atom": 56, "magnetic_order": "none"}, "notes_on_the_results": {"notes": ["The plasma frequency is 3.76 eV in the ab plane and 3.38 along c, with a root mean square of 3.63. On their own k-mesh, these sums have 0.33 states per eV and atom at the Fermi level.", "The resistivity times λ is 16.9 × 10⁻¹⁶ Ω m² in the ab plane and 20.8 along c, with a harmonic mean of 18.0."]}, "run_times": {"this_property": ["r²SCAN single point with band energies, 2 runs (8 atoms, 384 k-points): 19 s (bands at 72 k-points) and 22 s (bands at 175 k-points) on 4 vCPUs (Intel Xeon).", "r²SCAN single point with band energies (8 atoms, 384 k-points, bands at 320 k-points): 6 s on 16 vCPUs (AMD EPYC).", "BoltzTraP2, band interpolation and Boltzmann transport, 2 runs (8 atoms, 4 bands): 5 s (72 irreducible k-points) and 5 s (175 irreducible k-points) on 4 vCPUs (AMD EPYC).", "Together these used 5.0 vCPU-minutes."]}}